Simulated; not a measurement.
{"formula": "CaHClF2", "space_group": "P2_1/m", "property": "band gap", "method": {"name": "HSE06, without phonons or spin–orbit coupling, but for the values that name the coupling", "program": "dft"}, "values": {"band_gap_eV": 7.25, "gap_type": "direct", "valence_top_at": "Γ", "conduction_bottom_at": "Γ", "least_direct_gap_eV": 7.25, "band_gap_with_spin_orbit_eV": 7.21}, "structure": {"cell": {"a": 5.048, "b": 3.915, "c": 6.799, "beta": 102.97}, "sites": [["Ca", "2e", 0.1664, 0.25, 0.2445], ["H", "2e", 0.3758, 0.25, 0.8667], ["Cl", "2e", 0.7307, 0.25, 0.4372], ["F", "2e", 0.1081, 0.25, 0.8899], ["F", "2e", 0.5769, 0.25, 0.8732]], "relaxed_in": "r²SCAN", "starting_structure": "a calculated one from the Alexandria database"}, "ground_state": {"method": "r²SCAN", "program": "dft", "energy_above_hull_meV_per_atom": 27, "band_gap_eV": 6.43, "magnetic_order": "none"}, "notes_on_the_results": {"notes": ["The gap with spin–orbit coupling is HSE06's, less the 0.04 eV that the coupling takes from the gap in r²SCAN on this structure."], "on_the_method": {"known_error": "In our tests on 19 halides to which it gave over 6 eV, HSE06 was 2 eV narrower than the measured gap on average."}}, "run_times": {"this_property": ["HSE06 single point with band energies (10 atoms, 50 k-points, bands at 5 k-points): 4 s on 16 vCPUs (AMD EPYC).", "r²SCAN+SOC single point with band energies (10 atoms, 72 k-points, with a search for the band edges over many further k-points): 3 s on 16 vCPUs (AMD EPYC).", "Together these used 1.9 vCPU-minutes.", "Of these, the runs added for a study of the band edges with spin–orbit coupling (methods run: r²SCAN+SOC) used 48 vCPU-seconds.", "A calculation may also rest on runs that weren't added for it."]}}